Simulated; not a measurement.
{"formula": "CaLaCo", "space_group": "P-3m1", "property": "magnetic ground state among collinear orders", "method": {"name": "r²SCAN", "program": "dft", "known_error": "On metals of V to Ni other than oxides and halides in our tests, it told rightly whether a magnet has a net moment or is an antiferromagnet in 82 of 96, made strong magnets' net moments 14% too large on average, and gave moments to 13 of 22 that have no magnetic order. Its competing phases and elements may have used any of our builds. Put on one zero, their energies agreed within 0.13 meV per atom in nine of ten, but about one magnetic run in fifty ended in another state."}, "notes": ["The moments are spins alone, and a site's is that within a sphere whose radius is about 0.4 of its atom's shortest bond.", "r²SCAN puts the magnetic metals Cr, Fe and Co too low in energy beside many of their compounds, so one that has been made can seem unstable, most of all where that element is among its competing phases.", "Plain r²SCAN's moments in the antiferromagnetic metals that we tested were about right where the measured ones are large, but 1 to 2 μB too high where those are about 2 μB or less. Plain r²SCAN also gives moments, small or large, to many metals that have no magnetic order."], "caution": "Some of these results are doubtful; see the notes after them.", "structure": {"cell": {"a": 4.006, "c": 13.945}, "sites": [["Ca", "2d", "1/3", "2/3", 0.1155], ["La", "2c", 0, 0, 0.3571], ["Co", "2d", "1/3", "2/3", 0.4972]], "relaxed_in": "r²SCAN", "starting_structure": "a guess, made by putting other elements into another crystal's structure, and relaxing or resizing it with learned potentials"}, "values": {"magnetic_order": "antiferromagnetic", "kind_of_order_is_decided_in_this_method": true, "net_moment_μB_per_formula_unit": 0.0, "site_moments_μB": {"Ca": [0.12, -0.12, 0.01, -0.01], "La": [0.07, -0.07, 0.0], "Co": [1.64, -1.64]}, "list_of_orders": [{"order": "the ground state's order (spins opposed in none of the Co–Co pairs at 2.32 Å, none at 4.64 Å and half at 13.88 Å)", "energy_meV_per_magnetic_atom": -3.6}, {"order": "spins opposed in none of the Co–Co pairs at 2.32 Å, none at 4.64 Å and all at 13.88 Å", "energy_meV_per_magnetic_atom": -2.6}, {"order": "parallel spins", "energy_meV_per_magnetic_atom": 0}, {"order": "spins opposed in 1/3 of the Co–Co pairs at 2.32 Å, all at 4.64 Å and none at 13.88 Å", "energy_meV_per_magnetic_atom": 102}]}, "ground_state": {"method": "r²SCAN", "program": "dft", "energy_above_hull_meV_per_atom": 20}, "notes_on_the_results": {"notes": ["By their coarse meshes of k-points, the list's energies can be several meV off.", "Spins are parallel out to 13.88 Å, and opposed in half of the Co–Co pairs at 13.94 Å and in 1/6 at 14.07 Å. The spins form (001) layers 13.9 Å apart, two up and two down.", "This is the lowest state found from 11 collinear starts. The list's distances and energies, per Co, are from rougher runs with fewer k-points, on the structure relaxed from parallel spins. With the two compared states relaxed and with the full k-points, this state lies 4.8 meV per Co below parallel spins. The list leaves out further states, from +107 up.", "In its magnetic order, a distortion shifts atoms by up to 0.04 Å, which is averaged out in the structure that is given."]}}